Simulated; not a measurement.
{"formula": "NaI", "space_group": "Fm-3m", "property": "the optical frequencies, with the atoms that move in each", "method": {"name": "lattice dynamics at Γ, starting from the crystal as relaxed in HSE06+D3", "program": "our DFT code", "run_in": "HSE06+D3", "as_run": ["Our DFT code calculated the vibrations at Γ by perturbation theory in HSE06+D3, for the relaxed crystal."], "in_general": "The harmonic frequencies at the zone centre of the primitive cell are calculated in the ground state's own method and magnetic order, for a metal or an insulator. They leave out the longitudinal shift, anharmonicity and the rest of the zone, so they can't show that a crystal is stable. Against 15 or more crystals' measurements, r²SCAN's and HSE06's highest frequency was typically 2 or 3% off, more if soft. Our DFT code gives the force constants, or VASP the forces on displaced atoms, from which our own scripts take them. The scripts impose the crystal's symmetry and the acoustic sum rule, and find the modes."}, "notes": ["Our DFT code calculated the vibrations at Γ by perturbation theory in HSE06+D3, for the relaxed crystal."], "structure": {"cell": {"a": 6.283}, "sites": [["Na", "4a", 0, 0, 0], ["I", "4b", 0.5, 0.5, 0.5]], "relaxed_in": "HSE06+D3", "starting_structure": "a measured one from the Crystallography Open Database"}, "values": {"lowest_optical_vibration_at_Γ_in_cm⁻¹": 138, "highest_vibration_at_Γ_without_the_longitudinal_shift_in_cm⁻¹": 138}, "notes_on_the_results": {"notes": ["Optical vibrations at Γ in cm⁻¹: 138 (×3). Its kinetic energy is 85% Na and 15% I. In a polar crystal these are the transverse frequencies.", "Each element's frequency in cm⁻¹, if one of its atoms moved in every primitive cell, all in step, with the other atoms held, as a root mean square over sites and directions: Na 127 and I 54. The root mean square of all the frequencies at Γ, with the three acoustic ones as zero, is 97 cm⁻¹."]}, "run_times": {"this_calculation": ["Our DFT code, HSE06+D3 DFPT Γ-point phonons with their ground state (2 atoms, 5×5×5 k-mesh): 21 s on 16 vCPUs (AMD EPYC)."]}}